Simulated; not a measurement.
{"formula": "Ca2Ni3PdP4", "space_group": "P-4m2", "property": "orbital make-up of the electronic states", "method": {"name": "r²SCAN, with Löwdin's projections of the states", "program": "our DFT code", "known_error": "In our tests on 61 crystals, our DFT code and VASP agreed within 0.05 eV on a centre and 1 point on a share nine times in ten, but another choice of orbitals often changes a share by 10 to 60% of itself, and typically moves a centre by 0.1 eV, or by 0.3 for an early metal's d and 0.7 for a metal's p."}, "notes": ["Our DFT code projects the states on free atoms' orbitals, made orthogonal by Löwdin's method, and our own script averages over energy, so counts and shares are approximate.", "A shell's centre is the mean energy of the middle 80% of its filled states, over all its element's atoms, and its marks are the means around their 10% and 90% points. Its count includes its share of the bonds, so a formally empty shell has one too.", "Energies are from the Fermi level, and states are counted down to −12 eV, or −17 for P 3p. A shell may have gaps between its marks, so its centre is a mean and needn't be a level. Weight in a distant band can pull a mark far out, and the centre too.", "Densities of states are of both spins, and are converged to about 5%, except beside narrow peaks and in dips. Those at the Fermi level are averaged over about 0.1 eV, so beside a steep edge they take in its tail.", "The rest of the states lies in shells that aren't named, such as most elements' outer s, or in no orbital, as between the atoms. Most metals' empty p shells aren't projected on, so their neighbours' counts and shares take in part of that weight.", "The empty d shell of Ca is projected on for the shares, and not for the counts.", "The d shell of Ca is wide enough to take in part of the neighbours' states, so its weight at the Fermi level can be too high."], "values": {"filled_shells": {"Ni 3d": {"electrons_per_atom": 8.9, "centre_eV": -2.39, "lower_mark_eV": -4.5, "upper_mark_eV": -0.9}, "Pd 4d": {"electrons_per_atom": 9.3, "centre_eV": -3.95, "lower_mark_eV": -5.8, "upper_mark_eV": -1.6}, "P 3p": {"electrons_per_atom": 4.0, "centre_eV": -4.21, "lower_mark_eV": -6.6, "upper_mark_eV": -0.9}}, "states_at_the_fermi_level_per_eV_per_atom": 0.52, "mean_states_per_eV_per_atom_in_ranges_from_the_fermi_level": {"−1.5 to 0 eV": 0.63, "−0.3 to 0 eV": 0.66, "0 to 0.3 eV": 0.36, "0 to 1.5 eV": 0.34}, "shares_at_the_fermi_level_percent": {"Ni 3d": 40, "P 3p": 30, "Pd 4d": 9, "Ca 3d": 8, "the rest": 12}, "states_at_the_fermi_level_per_eV_per_atom_of_its_element": {"Ca 3d": 0.22, "Ni 3d": 0.7, "Pd 4d": 0.45, "P 3p": 0.39}}, "structure": {"cell": {"a": 4.01, "c": 9.306}, "sites": [["Ca", "2g", 0, 0.5, 0.2582], ["Ni", "1a", 0, 0, 0], ["Ni", "2g", 0, 0.5, 0.6137], ["Pd", "1b", 0.5, 0.5, 0], ["P", "1c", 0.5, 0.5, 0.5], ["P", "1d", 0, 0, 0.5], ["P", "2g", 0, 0.5, 0.8565]], "relaxed_in": "r²SCAN", "starting_structure": "a calculated one from the Alexandria database"}, "ground_state": {"method": "r²SCAN", "program": "our DFT code", "energy_above_hull_meV_per_atom": 56, "magnetic_order": "none"}, "notes_on_the_results": {"notes": ["Within 1.5 eV of the Fermi level the density of states, per eV and atom and averaged over about 0.1 eV, is highest (0.99) at the lower end of that range. Within 1.5 eV of the Fermi level it is lowest (0.22) at the upper end of that range."]}, "run_times": {"this_property": ["Our DFT code, r²SCAN single point with density of states, 2 runs (10 atoms, 324 k-points, 1,792-point k-mesh for the density of states): 21 to 27 s each on 16 vCPUs (AMD EPYC).", "Of these, the runs added for the analysis of the shells (methods run: r²SCAN) used 7.2 vCPU-minutes.", "Of these, the runs added for the analysis of the Fermi level (methods run: r²SCAN) used 5.6 vCPU-minutes.", "A calculation may also rest on runs that weren't added for it."]}}